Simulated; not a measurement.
{"formula": "K2MgCdAs2", "space_group": "P-4m2", "property": "spin–orbit splittings at the band edges", "method": {"name": "r²SCAN with spin–orbit coupling", "program": "dft", "known_error": "In our tests on 11 semiconductors with no atom heavier than tellurium, r²SCAN's split-off energies were typically 5% under the measured ones (in Carrier and Wei, arXiv:cond-mat/0403409), while its gaps are usually too narrow, and its spin splittings have had only one test against measurement (Sakano et al., arXiv:1205.3005)."}, "notes": ["The bands, and so the gap, were made self-consistent with spin–orbit coupling, with no atom moved."], "caution": "The crystal's structure or ground state is in some doubt; see the notes after the results.", "structure": {"cell": {"a": 4.519, "c": 7.814}, "sites": [["K", "2g", 0, 0.5, 0.3551], ["Mg", "1a", 0, 0, 0], ["Cd", "1b", 0.5, 0.5, 0], ["As", "2g", 0, 0.5, 0.7991]], "relaxed_in": "r²SCAN+rVV10", "starting_structure": "a calculated one from the Open Quantum Materials Database"}, "values": {"r²SCAN_gap_without_the_coupling_eV": 1.08, "r²SCAN_gap_with_the_coupling_eV": 0.99, "valence_top_at": "Z", "conduction_bottom_at": "Γ", "valence_spin_splitting_meV": 0, "valence_spin_splitting_coefficient_α_eV_Å": "under 0.05", "conduction_spin_splitting_meV": 0, "conduction_spin_splitting_coefficient_α_eV_Å": "under 0.05"}, "ground_state": {"method": "r²SCAN+rVV10", "program": "dft", "energy_above_hull_meV_per_atom": 0, "magnetic_order": "none"}, "notes_on_the_results": {"notes": ["Without the coupling, neither edge is a threefold level that lies clear of the other bands, so no split-off energy is given.", "Spins at the valence edge: the band's two branches lie within 1 meV of each other. Near Z they have no splitting that is linear in k, or one with a coefficient under 0.05 eV Å. The fit gives about 0.038, which is too small to be resolved here.", "Spins at the conduction edge: the band's two branches lie within 1 meV of each other. Near Γ they have no splitting that is linear in k, or one with a coefficient under 0.05 eV Å. The fit gives about 0.012, which is too small to be resolved here.", "The remaining notes are on the crystal's structure and ground state.", "At its size, the gap in r²SCAN+rVV10 is typically 20 to 40% too narrow, by our tests, and can be under half the real one."]}, "run_times": {"this_property": ["r²SCAN single point, 2 runs (6 atoms): 6 s (256 k-points) and 9 s (75 k-points) on 4 vCPUs.", "r²SCAN single point with band energies, 3 runs (6 atoms, 75 k-points): from 9 s (bands at 5 k-points) to 15 s (bands at 63 k-points) on 4 vCPUs (Intel Xeon), summing to 35 s.", "r²SCAN+SOC single point with band energies (6 atoms, 75 k-points, with a search for the band edges over many further k-points): 10 s on 16 vCPUs (AMD EPYC).", "Together these used 6.0 vCPU-minutes."]}}